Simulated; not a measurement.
{"formula": "CdNpMoO6", "space_group": "P4_2nm", "property": "effective masses", "method": {"name": "r²SCAN without spin–orbit coupling or phonons, as the bare bands' conductivity masses, averaged over each edge's carriers at 300 K", "program": "The DFT code and BoltzTraP2 26.3.1"}, "notes": ["A carrier's mass is the harmonic mean over directions.", "The distance to the next band is the least at one k-point, among the states within 0.1 eV of the edge.", "The masses are averaged over magnetic domains.", "The moments are held in their order, which a real crystal may have lost at 300 K. Another order, even of nearly the same energy, can halve or double a heavy mass.", "In reality an actinide's 5f bands are much changed by spin–orbit coupling and by correlation, which are left out, so the figures for any edge that is made of them are only a rough guide.", "The remaining notes are on the crystal's structure and ground state.", "A partly filled 5f shell has several states in r²SCAN, and a calculation can end in one that is up to 0.1 eV per atom above the lowest, with another gap and another ranking of the magnetic orders.", "The ground state's moments on neptunium are the spins alone, without the orbital moments that spin–orbit coupling brings. The real moments on neptunium, and their order, may be quite different, or they may vanish.", "r²SCAN puts the filled 5f levels of neptunium too high and the empty ones too low, so the real gap may be much wider than r²SCAN's, as it was by 1.5 to 2 eV in our tests of three dioxides.", "With spin–orbit coupling a gap in r²SCAN is usually too narrow, so it needn't be nearer the real one than the gap without.", "r²SCAN can choose the wrong magnetic order, or give one to a crystal that really has none."], "caution": "Some of these results are doubtful; see the notes after them.", "structure": {"cell": {"a": 4.946, "c": 9.904}, "sites": [["Cd", "2a", 0, 0, 0], ["Np", "2a", 0, 0, 0.3298], ["Mo", "2a", 0, 0, 0.6637], ["O", "4c", 0.1806, 0.1806, 0.5205], ["O", "4c", 0.1895, 0.1895, 0.8091], ["O", "4c", 0.2255, 0.2255, 0.1715]], "relaxed_in": "r²SCAN", "starting_structure": "a calculated one from the Alexandria database"}, "values": {"electron_mass_mₑ": 3.1, "electron_masses_by_direction_mₑ": {"in the ab plane": 8.0, "along c": 1.4}, "electron_density_of_states_mass_mₑ": 5.9, "effective_density_of_conduction_states_at_300_K_per_cm3": 3.6e+20, "distance_to_the_next_conduction_band_of_its_spin_eV": 0.04, "hole_mass_mₑ": 23, "hole_masses_by_direction_mₑ": {"in the ab plane": 25, "along c": 20}, "hole_density_of_states_mass_mₑ": 23, "effective_density_of_valence_states_at_300_K_per_cm3": 2.7e+21, "distance_to_the_next_valence_band_of_its_spin_eV": 0.0}, "ground_state": {"method": "r²SCAN", "program": "dft", "energy_above_hull_meV_per_atom": 137, "magnetic_order": "antiferromagnetic", "kind_of_order_is_decided_in_this_method": false}, "notes_on_the_results": {"notes": ["The gap of these bands, 0.66 eV, is well under HSE06's, 2.07, so their edges may be other states than the real ones, or have other shapes.", "The magnetic cell is twice as large as the crystal's primitive cell. That folds the bands, so the next band can be the same one, brought from another wavevector.", "A check of the slopes at some points suggests that the interpolation makes the holes about 11% too heavy.", "The remaining notes are on the crystal's structure and ground state.", "The ground state's band edges weren't searched for again with spin–orbit coupling, so its gap with that may be too wide.", "Its orders lie further apart than couplings of spins could put them, mostly by their fillings of the 5f orbitals, so the order is in doubt."], "on_the_method": {"known_error": "We have no test on magnets or on bands as narrow as its electrons' and holes', whose masses depend strongly on the functional, and whose real carriers often hop as small polarons."}}, "run_times": {"this_property": ["r²SCAN single point with band energies, 7 runs (36 atoms, 90 k-points, spin-polarised): from 9.1 min (bands at 21 k-points) to 26 min (bands at 259 k-points) on 16 vCPUs, summing to 1.9 h.", "BoltzTraP2, band interpolation and Boltzmann transport (36 atoms, 20 bands, 540 irreducible k-points): 16 s on 4 vCPUs (AMD EPYC).", "Together these used 30 vCPU-hours."]}}